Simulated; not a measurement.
{"formula": "Ca2Ir4Ga3Al", "space_group": "P-4m2", "property": "optical response and colour of a metal", "method": {"name": "r²SCAN", "program": "dft", "known_error": "In our tests on 21 metals, its reflectance near 633 nm missed the measured one by 4 percentage points in the median, but by 19 to 28 in copper, TiN and AuAl₂, and in an earlier test by 38 in VN."}, "notes": ["The spectrum is that of independent particles, without local fields or spin–orbit coupling. The free electrons' damping isn't calculated, but taken as 0.1 eV. The transitions between bands are smeared by 0.1 eV, and their lifetimes, which would smooth peaks and dips, are left out.", "A reflectance is a flat surface's at normal incidence, and the colour is that of its mirror reflection in daylight. They and ε are means over polarisations. The film is free-standing and has that mean ε, and the sunlight is AM1.5G. The sphere is far smaller than the wavelength, and a value for a range is a mean over photon energy.", "The lowest plasmon is taken as the first energy at which ε₁ rises through zero with an ε₂ under 2, or under 5 if that zero is sharp. The strongest peak of energy loss can lie far higher. Over 8 eV ε₁ often grazes zero, so the plasmon can be many eV wide, and another zero could have counted. Its energy hasn't been tested against measurement."], "structure": {"cell": {"a": 4.214, "c": 10.201}, "sites": [["Ca", "2g", 0, 0.5, 0.2374], ["Ir", "1a", 0, 0, 0], ["Ir", "1b", 0.5, 0.5, 0], ["Ir", "2g", 0, 0.5, 0.6294], ["Ga", "1c", 0.5, 0.5, 0.5], ["Ga", "2g", 0, 0.5, 0.8723], ["Al", "1d", 0, 0, 0.5]], "relaxed_in": "r²SCAN", "starting_structure": "a calculated one from the Alexandria database"}, "values": {"unscreened_plasma_energy_of_free_electrons_eV": 3.9, "least_unscreened_plasma_energy_over_polarisations_eV": 2.63, "polarisation_of_plasmon_and_onset": "across c", "lowest_plasmon_eV": 14.84, "interband_onset_eV": null, "reflectance_percent": {"450 nm": 58, "550 nm": 57, "633 nm": 57, "650 nm": 57}, "permittivity_at_633_nm": {"ε1": -1.6, "ε2": 23}, "interband_ε2": {"0.5 eV": 55, "0.75 eV": 41, "1 eV": 36, "1.25 eV": 30, "1.5 eV": 25, "2 eV": 22, "3 eV": 11, "5 eV": 5.0}, "plasmonic_quality_−ε1/ε2_at_633_nm": 0.07, "colour_CIELAB": {"L*": 81, "a*": -1, "b*": 0, "C*": 1}, "sunlight_absorbed_by_an_opaque_piece_percent": 40, "daylight_through_a_10_nm_film_percent": 21, "width_of_hyperbolic_range_eV": 0.0, "absorption_of_a_small_sphere_in_water_um2_per_um3": {"400 to 700 nm": 16, "700 to 1350 nm": 5.3}, "mean_interband_ε2_from_800_to_2500_nm": 36}, "ground_state": {"method": "r²SCAN", "program": "dft", "energy_above_hull_meV_per_atom": 35, "magnetic_order": "none"}, "notes_on_the_results": {"notes": ["The free electrons' plasma energy is 3.90 eV (4.4 across c and 2.6 along c). The plasmon is given for light polarised across c, where the crystal conducts best. That polarisation's ε₁ first rises through zero at 1.67 eV, but with an ε₂ of 21 that is too damped to count as a plasmon. The lowest zero that is sharp, or has little loss, is the plasmon at 14.84 eV.", "For light polarised across c, the ε₂ of the transitions between bands is already over 1 at 0.3 eV, the lowest energy that is looked at, so no onset is given. A clear window, in which it stays under 1 just above the plasmon, is looked for only where the plasmon lies under 5 eV.", "At 633 nm, by axis, ε is 1.3 + 23i across c and −7.3 + 22i along c. Depending on the polarisation, it reflects 55% across c and 62% along c, a contrast of 7 points.", "The absorption of a small sphere of it in water has no strong, clear peak between 0.5 and 5 eV, but rises to 84 μm² per μm³ by 5 eV. The sphere's plasmon needs ε₁ near −3.5 and a small ε₂.", "From 0.32 eV to 1.13 eV, ε₁ is negative for one polarisation and positive for another, and that is the widest of several such stretches. But to count as hyperbolic it has to be larger in size than ε₂ in both, and no such range is 0.05 eV wide. Within that stretch it comes nearest at 0.88 eV, where ε is −16 + 36i across c and 18 + 48i along c."]}, "run_times": {"this_property": ["r²SCAN single point with independent-particle optics (10 atoms, 300 k-points, 75-point k-mesh for the optics, 151 bands, k·p interpolation between the k-points): 92 s on 4 vCPUs (AMD EPYC)."]}}